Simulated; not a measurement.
{"formula": "Sc6P2S3", "space_group": "C2/m", "property": "optical response and colour of a metal", "method": {"name": "r²SCAN", "program": "dft", "known_error": "In our tests on 21 metals, its reflectance near 633 nm missed the measured one by 4 percentage points in the median, but by 19 to 28 in copper, TiN and AuAl₂, and in an earlier test by 38 in VN."}, "notes": ["The spectrum is that of independent particles, without local fields or spin–orbit coupling. The free electrons' damping isn't calculated, but taken as 0.1 eV. The transitions between bands are smeared by 0.1 eV, and their lifetimes, which would smooth peaks and dips, are left out.", "A reflectance is a flat surface's at normal incidence, and the colour is that of its mirror reflection in daylight. They and ε are means over polarisations. The film is free-standing and has that mean ε, and the sunlight is AM1.5G. The sphere is far smaller than the wavelength, and a value for a range is a mean over photon energy. The dip is the lowest clear local minimum from 390 to 750 nm, and its place is only rough.", "The lowest plasmon is taken as the first energy at which ε₁ rises through zero with an ε₂ under 2, or under 5 if that zero is sharp. The strongest peak of energy loss can lie far higher. Over 8 eV ε₁ often grazes zero, so the plasmon can be many eV wide, and another zero could have counted. Its energy hasn't been tested against measurement."], "structure": {"cell": {"a": 6.362, "b": 11.001, "c": 6.406, "beta": 109.33}, "sites": [["Sc", "4i", 0.2406, 0, 0.2502], ["Sc", "8j", 0.2453, 0.1717, 0.7523], ["P", "4g", 0, 0.1665, 0], ["S", "2c", 0, 0, 0.5], ["S", "4h", 0, 0.3346, 0.5]], "relaxed_in": "r²SCAN", "starting_structure": "a calculated one from the Alexandria database"}, "values": {"unscreened_plasma_energy_of_free_electrons_eV": 3.17, "least_unscreened_plasma_energy_over_polarisations_eV": 2.9, "polarisation_of_plasmon_and_onset": "in the direction in which the crystal conducts best", "lowest_plasmon_eV": 18.43, "interband_onset_eV": null, "reflectance_percent": {"450 nm": 26, "550 nm": 34, "633 nm": 52, "650 nm": 54}, "permittivity_at_633_nm": {"ε1": -3.9, "ε2": 7.0}, "dip_in_reflectance": {"wavelength_nm": 470, "reflectance_percent": 25}, "interband_ε2": {"0.5 eV": 35, "0.75 eV": 33, "1 eV": 35, "1.25 eV": 22, "1.5 eV": 16, "2 eV": 6.5, "3 eV": 5.5, "5 eV": 6.4}, "plasmonic_quality_−ε1/ε2_at_633_nm": 0.55, "colour_CIELAB": {"L*": 67, "a*": 11, "b*": 15, "C*": 19}, "sunlight_absorbed_by_an_opaque_piece_percent": 48, "daylight_through_a_10_nm_film_percent": 56, "width_of_hyperbolic_range_eV": 0.0, "absorption_of_a_small_sphere_in_water_um2_per_um3": {"400 to 700 nm": 28, "700 to 1350 nm": 7.7}, "mean_interband_ε2_from_800_to_2500_nm": 28}, "ground_state": {"method": "r²SCAN", "program": "dft", "energy_above_hull_meV_per_atom": 13, "magnetic_order": "none"}, "notes_on_the_results": {"notes": ["The free electrons' plasma energy is 3.17 eV (3.4 at 44° from c, 3.1 at 25° from a and 2.9 along b). The plasmon is given for light polarised in the direction in which the crystal conducts best. That polarisation's ε₁ first rises through zero at 2.33 eV, but with an ε₂ of 4.9 that is too damped to count as a plasmon. With such a loss a zero counts only if its width is under a fifth of its energy, and this one's width is 1.15 eV. The lowest zero that is sharp, or has little loss, is the plasmon at 18.43 eV.", "Up to 8 eV, the mean ε₂ of the transitions between bands has a local peak of 7.0 at 4.7 eV. For light polarised in the direction in which the crystal conducts best, the ε₂ of the transitions between bands is already over 1 at 0.3 eV, the lowest energy that is looked at, so no onset is given. A clear window, in which it stays under 1 just above the plasmon, is looked for only where the plasmon lies under 5 eV.", "Between 0.5 and 5 eV, a small sphere of it in water absorbs with its most prominent peak at 2.14 eV, where its cross-section for each volume is 36 μm² per μm³ and ε is −1.6 + 5.3i for the polarisation that absorbs most. By 5 eV that cross-section has risen further, to 48. The sphere's plasmon needs ε₁ near −3.5 and a small ε₂.", "From 6.77 eV to 7.79 eV, ε₁ is negative for one polarisation and positive for another, and that is the widest of several such stretches. But to count as hyperbolic it has to be larger in size than ε₂ in both, and no such range is 0.05 eV wide. Within that stretch it comes nearest at 7.04 eV, where ε is −0.32 + 5.1i nearly perpendicular to the ab plane and 0.30 + 5.0i at 6° from a."]}, "run_times": {"this_property": ["r²SCAN single point with independent-particle optics (11 atoms, 288 k-points, 144-point k-mesh for the optics, 140 bands, k·p interpolation between the k-points): 28 s on 16 vCPUs (AMD EPYC)."]}}